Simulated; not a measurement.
{"formula": "MgZrN2", "space_group": "I4_1/amd", "property": "point defect", "of": {"defect": "Al on Zr's site"}, "method": {"name": "HSE06 supercell at one k-point, with the atoms held where r²SCAN left them after a search in PBEsol, and corrected for its size", "program": "VASP 6.6.1, with our DFT code for the band gap and the permittivities, and pydefect 0.10.1 for the correction", "known_error": "Only two deep acceptors' levels were checked, which were 0.06 and 0.13 eV deeper than measured."}, "notes": ["Charges from +1 to −1 were calculated, in a supercell of 80 atoms whose images lie 10.0 Å apart. There, at one mean-value k-point, away from Γ, VASP relaxed nine defect structures with PBEsol, and then, with r²SCAN, the best at each charge that the defect held. A relaxation stops, often at its first step in the second functional, once it is predicted to gain under 4 meV more in the first or 8 meV in the second, and that gain is counted. One that runs out of steps may have up to 50 meV left. The size correction (after Kumagai and Oba) uses a static permittivity of 42 to 56 by axis.", "Only the nearest neighbours are listed, so longer bonds may be left out.", "A shallow level's depth isn't the hybrid's own, since the model takes its mass and permittivity from the study in r²SCAN."], "caution": "Some of these results are doubtful; see the notes after them.", "structure": {"origin_choice": 2, "cell": {"a": 4.457, "c": 9.209}, "sites": [["Mg", "4a", 0, 0.75, 0.125], ["Zr", "4b", 0, 0.25, 0.375], ["N", "8e", 0, 0.25, 0.1347]], "relaxed_in": "r²SCAN", "starting_structure": "a calculated one from the Materials Project"}, "values": {"host_band_gap_eV": 1.6, "stable_charges": [0, -1], "transition_levels": [{"charges": "0/-1", "above_valence_band_eV": 0.0, "below_conduction_band_eV": 1.6, "kind": "shallow acceptor"}]}, "ground_state": {"method": "r²SCAN", "program": "our DFT code", "energy_above_hull_meV_per_atom": 0, "magnetic_order": "none"}, "notes_on_the_results": {"notes": ["VASP then ran HSE06 on three of the defect's structures and on the perfect cell, with the atoms held. Those are the states that were stable in r²SCAN or might become so, and the hybrid hasn't tested any other charge. The valence-band top is the perfect cell's highest level, moved by r²SCAN's step from its k-point to the true top, and the gap of 1.6 eV is HSE06's by our DFT code.", "As the Fermi level rises through the gap, the defect's charge goes from 0 to −1. (0/−1) is shallow: no deeper state of its hole was found, and a hydrogen-like model with a calculated band mass of 0.62 free-electron masses binds it by under 0.01 eV. No positive state was found to be stable in the gap (though the crossing (+1/−1) lies only 0.10 eV inside the valence band).", "Counting from the valence-band top, the study from r²SCAN's energies, in the same gap, has (0/−1) shallow, under 0.01 eV from the valence-band top by a hydrogen-like model.", "At a charge of −1, it has 6 N at 2.09 to 2.20 Å, where Zr had 6 N at 2.22 Å.", "In HSE06 some of the charge is in a band at a charge of 0, so that state is left out.", "These further numbers aren't settled. A state at a charge of 0 isn't counted, since some of the charge is in a band. If it is counted, then by HSE06's own states, at +1, 0 and −1, (0/−1) lies 0.01 eV inside the valence band. The energy of so spread a hole depends on the cell. At its one k-point, the perfect crystal's highest filled level lies 0.26 eV below the valence-band top, and the hole gains up to 0.14 eV by exchange with itself.", "The remaining notes are on the crystal's structure and ground state.", "At its size, the gap in r²SCAN is typically 20 to 40% too narrow, by our tests, and can be under half the real one."]}, "run_times": {"this_property": ["Our DFT code, r²SCAN single point (8 atoms, 5×5×5 k-mesh): 2 s on 4 vCPUs (AMD EPYC 9R45).", "Our DFT code, HSE06 single point (8 atoms, 147 k-points): 9.7 min on 16 vCPUs (Intel Xeon).", "Our DFT code, r²SCAN single point with band energies (8 atoms, 245 k-points, bands at 4 k-points): 4 s on 4 vCPUs (Intel Xeon 6975P-C).", "Our DFT code, r²SCAN DFPT Γ-point phonons, permittivity and Born charges with their ground state (8 atoms, 245 k-points, 980-point k-mesh for the density and further k-points of its own for the field's response): 32 s on 16 vCPUs (Intel Xeon).", "pydefect, finite-size charge corrections, 12 runs: 2 to 3 s each on 4 vCPUs, summing to 29 s.", "Its runs, timed or not, include those on the perfect crystal, and the semilocal search for the defect's structures."]}}